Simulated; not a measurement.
{"formula": "KAgTeCl6", "space_group": "P312", "property": "refractive index and optical absorption", "method": {"name": "r²SCAN+rVV10 by independent particles, moved to HSE06's gap, without excitons, local fields, phonons or spin–orbit coupling", "program": "dft", "known_error": "In our tests on 54 crystals with direct gaps over 1.2 eV, it missed the refractive index measured below the gap by 3% on average, while Abbe numbers were about a quarter too high, and absorption near the edge was often only half the measured."}, "notes": ["If p, d or f levels of Te form a band edge, spin–orbit coupling mixes them, which can brighten a weak or forbidden transition, though not one that parity forbids, and can shrink the spread between polarisations.", "The onsets share the error of HSE06's gap. In our tests on 80 compounds of Cu or Ag, HSE06 missed the measured gap by 0.35 eV on average, and was usually too narrow.", "Coordinates of k are in the reciprocal axes of the conventional cell.", "The remaining notes are on the crystal's structure and ground state.", "r²SCAN+rVV10 puts Cu's and Ag's filled d levels too high, so such a compound's gap is typically 1 to 2 eV too narrow, and can close.", "With spin–orbit coupling a gap in r²SCAN+rVV10 is usually too narrow, so it needn't be nearer the real one than the gap without."], "caution": "Some of these results are doubtful; see the notes after them.", "structure": {"cell": {"a": 6.923, "c": 6.423}, "sites": [["K", "1a", 0, 0, 0], ["Ag", "1d", "1/3", "2/3", 0.5], ["Te", "1f", "2/3", "1/3", 0.5], ["Cl", "6l", 0.378, 0.019, 0.7295]], "relaxed_in": "r²SCAN+rVV10", "starting_structure": "a calculated one from the Alexandria database"}, "values": {"refractive_index_at_long_wavelengths": 1.95, "electronic_permittivity": 3.81, "refractive_index_at_589_nm": 2.04, "refractive_index_at_589_nm_by_polarisation": {"across c": 2.06, "along c": 1.99}, "birefringence_at_long_wavelengths": 0.052, "birefringence_at_589_nm": 0.07, "abbe_number": 14, "onset_of_direct_absorption_at_1_per_μm_eV": 3.74, "onset_above_band_gap_eV": 0.08, "onset_of_direct_absorption_at_10_per_μm_eV": 3.97, "direct_absorption_at_589_nm_per_μm": 0, "efficiency_of_an_ideal_solar_cell_0.5_μm_thick_by_direct_absorption_percent": 0.5}, "ground_state": {"method": "r²SCAN+rVV10", "program": "dft", "energy_above_hull_meV_per_atom": 40, "magnetic_order": "none"}, "notes_on_the_results": {"notes": ["Every transition is moved up by 1.01 eV, which makes the least direct gap 3.69 eV, as in HSE06. The band gap in HSE06 is 3.66 eV, and without phonons nothing is absorbed between the two.", "The transition across r²SCAN+rVV10's least direct gap, at a point near k = (0.33, 0.33, 0.22), is weak: its Kane energy 2|p|²/m is 0.03 eV, as a mean over polarisations (0.04 across c and 0.00 along c). The first transition at that point whose mean Kane energy is 1 eV or more lies 0.79 eV higher.", "Some polarisation reaches 1 per μm at 3.73 eV, and at 4.05 eV all of them do, a spread of 0.33 eV. By axis, it is first reached at 3.73 eV across c and 4.05 eV along c.", "Up to 11 eV, the mean ε₂, smoothed by 0.1 eV, has peaks of 7.9 at 4.6 eV, 1.8 at 5.4 eV and 7.2 at 6.8 eV.", "Spin–orbit coupling, which is left out, narrows the least direct gap by 0.40 eV, and may move the onsets by as much.", "The remaining notes are on the crystal's structure and ground state.", "The crystal's relaxation began in space group P1 with 9 atoms in the primitive cell, and ended within 0.03 Å of the higher symmetry of space group P312."]}, "run_times": {"this_property": ["HSE06 single point with band energies (9 atoms, 48 k-points, bands at 7 k-points): 73 s on 16 vCPUs (Intel Xeon).", "r²SCAN+rVV10 single point with independent-particle optics (9 atoms, 64 k-points, 91 bands, k·p interpolation between the k-points): 2.1 min on 4 vCPUs (Intel Xeon).", "r²SCAN+rVV10 single point with independent-particle optics (9 atoms, 64 k-points, 1 k-point for the optics, 21 empty bands): 94 s on 4 vCPUs (Intel Xeon).", "Together these used 34 vCPU-minutes."]}}